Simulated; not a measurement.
{"material": "amorphous SiO₂/largely crystalline HfO₂ with an oxide layer of 50% Al and 50% Ta", "family": "dipole layers between amorphous silica and largely crystalline hafnia", "design": {"dopant": "Ta", "codopant": "Al", "share": 50}, "added_cations_1e14_per_cm2": {"Al": 3.63, "Ta": 3.63}, "method": "Learned potentials made this structure. NEP89 quenched the two films, and PET-MAD relaxed them, and then, with every mass set to 25 u, melted the middle of the stack at 5000 K, held it at 3200 K for 4.5 ps, cooled it to 1400 K in 9 ps and then to 100 K, and relaxed it. r²SCAN at 500 eV (PAW, Γ point, dipole correction) then relaxed it for up to 12 steps, towards 0.12 eV/Å. Atoms tagged 0 stayed where the potentials put them, and those tagged 2 moved as one body. The undoped stacks' and crystalline oxides' values were calculated beforehand in the DFT code, with the same PAW files. A threshold shift is the vacuum step of a blank, which is the same stack with a layer of HfO₂, less this stack's.", "check_against_measurements": "This method missed its check: for six elements, differences between mean shifts were 0.32 V off, where 0.25 was allowed and predicting no change gives 0.44. That supports a large change's direction, and not its size. The other quantities are unchecked. Measured with Al alone, in other stacks: +40 mV for each 10¹⁴/cm² (Suarez-Segovia et al., IEEE Electron Device Letters), and +0.12 V for 0.56 nm of its oxide (Zheng et al., IEEE Transactions on Electron Devices, 2022).", "limits": "There is no silicon channel, gate metal or fixed charge, and the layer was put at the interface by hand. The potentials have no explicit long-range electrostatics. PET-MAD's energies favour large dipoles more than r²SCAN's do, so it probably exaggerates differences between layers. The slab's free faces can set its gap. The melt's height is fixed by an assumed volume for each oxide, which the added thickness mostly repeats.", "note": "This is one small glass. Its step scatters from glass to glass by 0.6 to 1.2 V, depending on the layer, so only the mean of many is a prediction. A state's shares are as the DFT code divides it among the atoms, and another division would give other shares.", "zero_of_the_shifts": "The blank only adds HfO₂ to HfO₂, which should shift nothing, yet its vacuum step lies 0.26 ± 0.05 V from that of the stack with no layer, for an unknown cause. So the zero of these shifts is unsure by about that much, and those from the blank were mostly more negative than the measured ones.", "threshold_shift_of_all_cells_V": {"mean": 0.101, "standard_error": 0.066, "cells": 125, "mean_from_the_stack_with_no_layer": 0.368}, "r2SCAN": {"vacuum_step_hafnia_less_silica_eV": -0.336, "slab_gap_eV": 3.935, "highest_filled_state_shares": {"Si": 0.0, "O": 0.95, "Hf": 0.05, "Ta": 0.0, "Al": 0.0}, "lowest_empty_state_shares": {"Si": 0.01, "O": 0.37, "Hf": 0.08, "Ta": 0.54, "Al": 0.01}, "threshold_shift_V": -0.061, "largest_force_left_eV_per_angstrom": 0.092, "dopants": {"Al": {"effective_coordination_number": 4.68, "oxygen_bond_angstrom": 1.84, "share_of_its_oxygens_on_Si": 0.33, "share_of_its_oxygens_on_Hf": 0.61}, "Ta": {"effective_coordination_number": 5.18, "oxygen_bond_angstrom": 1.942, "share_of_its_oxygens_on_Si": 0.26, "share_of_its_oxygens_on_Hf": 0.63}}, "Si_O_Si_bridges": 40, "oxygens_on_one_Si": 16, "O_O_bonds": 0}, "structure_from_the_learned_potentials": {"cell_angstrom": [10.5, 10.5, 30.0], "elements": "Si O O Si Si Si Si O O Si Si O Si O O O O O O Si O O Si O O O O Si O Si O Si O O O O O O Si O O O Si O Si O Si Si O Si O Si Si O O Si O O O O O O O Si O Si O O O O O O O O O O Hf O O O O O O Hf Hf O Hf Hf Hf Hf O Hf O O Hf Hf Hf O O O O O O Hf Hf O O O O O O O Hf O O Hf O O O O O Hf O Hf O O O O O O O Hf O Hf O Hf Hf O O O Hf O Hf Hf Ta O O O O Al Ta Ta O O Ta Al Al O O O O O Al O O O O O", "tags": "111001111100101010001101100110101000101010111000011100101001101101110101111211211211111112111211211121221121112122111221211122121221121121112211111111111111111111111111", "positions_angstrom": [[8.934, 2.971, 11.655], [4.794, 2.108, 12.161], [2.525, 6.602, 13.409], [3.596, 3.694, 6.594], [5.059, 10.08, 8.413], [6.85, 0.829, 14.865], [1.93, 6.833, 11.958], [9.291, 8.456, 14.131], [8.786, 3.412, 13.226], [0.07, 8.709, 13.163], [6.963, 6.134, 8.181], [6.933, 4.547, 8.471], [9.211, 10.357, 11.082], [4.485, 0.013, 5.203], [7.9, 0.642, 16.152], [4.47, 0.942, 7.717], [8.274, 6.028, 14.456], [0.477, 1.61, 7.86], [4.698, 9.013, 7.266], [1.615, 8.083, 7.052], [3.817, 3.778, 13.741], [10.207, 5.754, 9.343], [4.222, 6.594, 6.546], [10.316, 3.662, 11.162], [7.804, 3.656, 10.736], [10.227, 4.294, 7.203], [6.672, 10.283, 8.58], [3.899, 9.099, 11.073], [2.16, 2.056, 12.554], [5.058, 1.201, 6.2], [0.444, 7.508, 12.154], [3.952, 9.093, 5.802], [9.978, 10.438, 9.67], [4.401, 7.62, 5.266], [2.312, 8.982, 5.843], [0.42, 6.954, 6.98], [2.916, 7.842, 11.112], [8.428, 6.353, 7.478], [4.22, 3.16, 9.626], [5.656, 6.439, 7.289], [10.262, 9.992, 12.255], [4.059, 3.789, 8.141], [3.374, 1.483, 11.635], [3.224, 1.942, 10.078], [7.13, 3.22, 9.346], [4.502, 2.638, 5.749], [7.608, 0.792, 7.681], [0.862, 3.185, 7.678], [8.03, 2.126, 8.552], [6.951, 7.969, 10.999], [5.242, 9.847, 17.966], [0.62, 4.691, 10.2], [9.959, 5.845, 7.719], [2.048, 3.235, 6.577], [8.063, 9.17, 10.959], [10.395, 0.1, 8.114], [6.882, 7.081, 9.621], [1.39, 3.783, 9.104], [3.802, 5.15, 5.945], [4.121, 9.61, 9.58], [3.67, 1.44, 15.148], [8.996, 0.065, 7.252], [4.188, 4.229, 10.877], [4.752, 3.766, 12.382], [0.916, 9.347, 7.853], [0.273, 3.67, 19.081], [5.716, 2.518, 9.594], [5.493, 8.78, 11.456], [6.688, 1.162, 6.365], [1.673, 5.504, 11.091], [2.917, 7.122, 7.461], [2.668, 9.574, 16.198], [6.498, 8.197, 20.615], [10.12, 2.136, 19.415], [10.166, 9.514, 19.78], [6.828, 0.095, 24.797], [8.15, 4.861, 18.162], [0.101, 0.486, 17.301], [8.758, 5.872, 23.157], [1.401, 3.642, 20.239], [6.377, 1.534, 19.994], [10.022, 3.831, 22.416], [5.989, 4.961, 15.332], [5.895, 8.851, 13.646], [0.002, 7.733, 18.729], [7.688, 10.21, 18.56], [2.836, 7.091, 19.493], [5.768, 6.358, 19.909], [0.348, 2.208, 21.581], [5.356, 5.672, 23.666], [9.118, 7.36, 20.965], [5.639, 2.121, 21.868], [3.205, 6.672, 15.911], [3.669, 9.263, 23.625], [5.859, 10.04, 20.014], [10.41, 5.822, 21.767], [7.695, 7.45, 22.451], [4.119, 10.433, 20.848], [4.533, 7.288, 18.446], [7.638, 2.85, 18.085], [6.741, 4.673, 24.641], [9.645, 4.758, 19.6], [0.461, 7.372, 22.921], [5.588, 9.714, 23.606], [1.667, 5.242, 16.362], [4.795, 4.488, 17.452], [7.502, 2.538, 22.707], [6.269, 5.989, 21.892], [3.928, 5.388, 20.125], [3.537, 7.706, 21.249], [2.08, 2.335, 22.542], [0.93, 7.039, 20.362], [2.833, 0.406, 22.369], [6.154, 7.742, 23.777], [9.249, 6.573, 17.603], [5.17, 6.355, 16.638], [4.288, 2.763, 20.377], [6.474, 0.127, 21.99], [4.714, 3.958, 22.643], [6.754, 6.314, 17.998], [3.602, 6.403, 24.169], [3.093, 4.055, 21.459], [6.01, 4.698, 12.68], [8.773, 1.213, 17.949], [8.637, 9.129, 23.068], [9.981, 0.663, 22.512], [2.885, 1.056, 18.051], [8.993, 2.259, 24.746], [8.752, 4.044, 16.263], [1.929, 5.498, 22.134], [4.549, 1.149, 23.193], [5.569, 3.034, 18.811], [7.152, 10.456, 13.561], [8.271, 0.787, 23.627], [1.908, 8.803, 18.726], [10.277, 9.082, 21.829], [8.395, 3.914, 23.842], [0.07, 6.053, 15.356], [1.529, 0.729, 20.751], [5.203, 1.938, 17.147], [2.552, 7.53, 22.924], [1.547, 9.462, 22.673], [1.312, 0.155, 18.911], [4.854, 3.331, 15.607], [3.979, 0.33, 16.743], [6.695, 4.534, 19.672], [4.006, 8.892, 13.787], [5.842, 7.266, 14.837], [6.362, 2.311, 14.698], [2.808, 7.91, 14.581], [9.121, 7.505, 15.776], [9.43, 4.483, 14.662], [5.729, 10.203, 15.55], [1.52, 6.321, 18.042], [2.11, 2.442, 14.417], [6.557, 5.894, 13.828], [0.929, 9.999, 15.833], [10.481, 8.577, 16.622], [6.978, 7.262, 12.484], [8.762, 1.376, 11.456], [0.647, 3.851, 17.565], [3.313, 10.39, 11.817], [6.823, 9.782, 17.034], [1.247, 8.91, 14.29], [7.599, 8.362, 16.384], [1.022, 1.054, 14.945], [0.738, 3.827, 14.55], [2.792, 3.628, 15.961]]}, "structure_after_r2SCAN": {"cell_angstrom": [10.5, 10.5, 30.0], "elements": "Si O O Si Si Si Si O O Si Si O Si O O O O O O Si O O Si O O O O Si O Si O Si O O O O O O Si O O O Si O Si O Si Si O Si O Si Si O O Si O O O O O O O Si O Si O O O O O O O O O O Hf O O O O O O Hf Hf O Hf Hf Hf Hf O Hf O O Hf Hf Hf O O O O O O Hf Hf O O O O O O O Hf O O Hf O O O O O Hf O Hf O O O O O O O Hf O Hf O Hf Hf O O O Hf O Hf Hf Ta O O O O Al Ta Ta O O Ta Al Al O O O O O Al O O O O O", "tags": "111001111100101010001101100110101000101010111000011100101001101101110101111211211211111112111211211121221121112122111221211122121221121121112211111111111111111111111111", "positions_angstrom": [[8.958, 2.914, 11.622], [4.873, 2.018, 12.102], [2.58, 6.51, 13.429], [3.596, 3.694, 6.594], [5.059, 10.08, 8.413], [7.058, 0.639, 14.81], [2.025, 6.769, 11.966], [9.43, 8.32, 14.128], [8.862, 3.3, 13.207], [0.174, 8.658, 13.143], [6.963, 6.134, 8.181], [6.933, 4.547, 8.471], [9.266, 10.308, 11.088], [4.485, 0.013, 5.203], [8.104, 0.449, 16.097], [4.47, 0.942, 7.717], [8.422, 5.882, 14.432], [0.477, 1.61, 7.86], [4.698, 9.013, 7.266], [1.615, 8.083, 7.052], [3.945, 3.626, 13.756], [10.219, 5.754, 9.345], [4.222, 6.594, 6.546], [10.325, 3.635, 11.134], [7.817, 3.618, 10.734], [10.227, 4.294, 7.203], [6.672, 10.283, 8.58], [4.009, 9.015, 11.099], [2.246, 1.954, 12.557], [5.058, 1.201, 6.2], [0.564, 7.503, 12.095], [3.952, 9.093, 5.802], [10.026, 10.423, 9.676], [4.401, 7.62, 5.266], [2.312, 8.982, 5.843], [0.42, 6.954, 6.98], [3.063, 7.728, 11.125], [8.428, 6.353, 7.478], [4.221, 3.124, 9.615], [5.656, 6.439, 7.289], [10.307, 9.96, 12.279], [4.059, 3.789, 8.141], [3.44, 1.395, 11.609], [3.251, 1.879, 10.061], [7.132, 3.218, 9.34], [4.502, 2.638, 5.749], [7.608, 0.792, 7.681], [0.862, 3.185, 7.678], [8.03, 2.126, 8.552], [7.045, 7.904, 10.988], [5.442, 9.63, 17.906], [0.628, 4.685, 10.2], [9.959, 5.845, 7.719], [2.048, 3.235, 6.577], [8.159, 9.094, 10.931], [10.395, 0.1, 8.114], [6.911, 7.05, 9.605], [1.39, 3.783, 9.104], [3.802, 5.15, 5.945], [4.189, 9.554, 9.605], [3.85, 1.246, 15.108], [8.996, 0.065, 7.252], [4.194, 4.162, 10.894], [4.822, 3.667, 12.36], [0.916, 9.347, 7.853], [0.485, 3.422, 19.044], [5.723, 2.506, 9.568], [5.613, 8.718, 11.448], [6.688, 1.162, 6.365], [1.703, 5.453, 11.1], [2.917, 7.122, 7.461], [2.886, 9.3, 16.096], [6.751, 7.939, 20.568], [10.322, 1.894, 19.396], [10.376, 9.262, 19.731], [7.087, -0.182, 24.741], [8.363, 4.631, 18.14], [0.31, 0.247, 17.278], [9.017, 5.594, 23.101], [1.645, 3.379, 20.168], [6.607, 1.283, 19.948], [10.281, 3.554, 22.36], [6.149, 4.767, 15.272], [6.039, 8.683, 13.638], [0.197, 7.453, 18.727], [7.902, 9.993, 18.502], [3.051, 6.82, 19.453], [5.973, 6.115, 19.885], [0.597, 1.93, 21.532], [5.615, 5.394, 23.61], [9.356, 7.071, 20.892], [5.899, 1.863, 21.827], [3.362, 6.469, 15.905], [3.928, 8.986, 23.569], [6.11, 9.781, 19.969], [10.662, 5.539, 21.725], [7.954, 7.172, 22.395], [4.364, 10.133, 20.787], [4.743, 7.066, 18.422], [7.85, 2.617, 18.05], [6.999, 4.396, 24.584], [9.881, 4.534, 19.583], [0.719, 7.095, 22.865], [5.847, 9.437, 23.55], [1.827, 5.032, 16.319], [5.033, 4.252, 17.412], [7.761, 2.261, 22.651], [6.524, 5.714, 21.838], [4.154, 5.087, 20.036], [3.843, 7.37, 21.205], [2.339, 2.057, 22.486], [1.18, 6.884, 20.385], [3.091, 0.129, 22.313], [6.413, 7.465, 23.721], [9.426, 6.354, 17.571], [5.357, 6.14, 16.614], [4.513, 2.466, 20.336], [6.733, -0.15, 21.933], [4.973, 3.681, 22.587], [6.949, 6.061, 17.965], [3.861, 6.126, 24.113], [3.34, 3.77, 21.406], [6.083, 4.598, 12.634], [8.988, 0.992, 17.904], [8.896, 8.852, 23.012], [10.24, 0.386, 22.456], [3.054, 0.794, 17.977], [9.252, 1.981, 24.69], [8.876, 3.865, 16.21], [2.188, 5.22, 22.078], [4.808, 0.872, 23.137], [5.776, 2.802, 18.781], [7.338, 10.272, 13.501], [8.529, 0.51, 23.571], [2.129, 8.531, 18.671], [10.544, 8.796, 21.78], [8.654, 3.637, 23.786], [0.224, 5.877, 15.32], [1.78, 0.454, 20.702], [5.385, 1.704, 17.115], [2.811, 7.253, 22.868], [1.806, 9.184, 22.617], [1.517, -0.134, 18.878], [5.038, 3.125, 15.58], [4.174, 0.111, 16.69], [6.912, 4.285, 19.647], [4.153, 8.712, 13.73], [5.982, 7.092, 14.817], [6.539, 2.112, 14.661], [2.947, 7.8, 14.62], [9.296, 7.324, 15.753], [9.58, 4.329, 14.632], [5.929, 10.013, 15.496], [1.688, 6.026, 18.062], [2.266, 2.267, 14.433], [6.696, 5.736, 13.8], [1.121, 9.805, 15.818], [10.681, 8.353, 16.596], [7.101, 7.143, 12.442], [8.783, 1.322, 11.431], [0.77, 3.605, 17.505], [3.4, 10.304, 11.83], [7.017, 9.592, 16.985], [1.372, 8.819, 14.245], [7.758, 8.146, 16.374], [1.193, 0.883, 14.972], [0.896, 3.656, 14.582], [2.969, 3.422, 15.987]]}, "run_times": ["melt and quench of 2 cells with the learned potential PET-MAD, 64 runs (168 atoms): 2,241 to 5,120 s each on 4 vCPUs (AMD EPYC, Intel Xeon).", "r²SCAN relaxation, 128 runs (168 atoms): 85 to 1,260 s each on 16 vCPUs (AMD EPYC, Intel Xeon).", "HSE06 single point, 3 runs (168 atoms): 426 to 1,190 s each on 16 vCPUs (AMD EPYC, Intel Xeon)."]}